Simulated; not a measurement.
{"formula": "MnPuI6", "space_group": "P-31m", "property": "orbital make-up of the electronic states", "method": {"name": "r²SCAN+U+rVV10 (U = 1.7 eV on Mn), with Löwdin's projections of the states", "program": "our DFT code", "known_error": "In our tests on eleven compounds of Cr to Ni, VASP's U, which acts on other orbitals than our DFT code's, gave the d states 1 to 9 points more of the valence edge, in one made the lowest empty state another band's, and moved the d states' centre up by up to 0.4 eV and the anion's p down by up to 0.6 in the five where those were compared, while another choice of orbitals often changes a share by 10 to 60% of itself."}, "notes": ["Our DFT code projects the states on free atoms' orbitals, made orthogonal by Löwdin's method, and our own script averages over energy, so counts and shares are approximate.", "A shell's centre is the mean energy of the middle 80% of its filled states, over all its element's atoms, and its marks are the means around their 10% and 90% points. Its count includes its share of the bonds, so a formally empty shell has one too.", "Energies are from the valence-band top, and states are counted down to −12 eV, or −17 for Pu 6d and I 5p. A shell may have gaps between its marks, so its centre is a mean and needn't be a level. Weight in a distant band can pull a mark far out, and the centre too.", "The U lowers the filled states of the shell that it acts on and raises the empty ones, so these figures depend on its size.", "In reality the 5f states of Pu are much changed by spin–orbit coupling and by correlation, which are left out, so their figures are only a rough guide.", "The shares of the highest filled and the lowest empty state are means over any states that are degenerate with them. Those within 0.3 eV can differ, since a flatter band nearby can outweigh that state.", "The rest of the states lies in shells that aren't named, such as most elements' outer s, or in no orbital, as between the atoms. Most metals' empty p shells aren't projected on, so their neighbours' counts and shares take in part of that weight.", "The d shell of Pu is wide enough to take in part of the neighbours' states, so its weight in the filled states can be too high.", "These states are calculated without spin–orbit coupling, which would split I 5p.", "The remaining notes are on the crystal's structure and ground state.", "A partly filled 5f shell has several states in r²SCAN, and a calculation can end in one that is up to 0.1 eV per atom above the lowest, with another gap and another ranking of the magnetic orders.", "r²SCAN puts the filled 5f levels of plutonium too high and the empty ones too low, so the real gap may be much wider than r²SCAN's, as it was by 1.5 to 2 eV in our tests of three dioxides.", "r²SCAN+U+rVV10 can choose the wrong magnetic order, or give one to a crystal that really has none."], "caution": "The crystal's structure or ground state is in some doubt; see the notes after the results.", "structure": {"cell": {"a": 7.2, "c": 7.199}, "sites": [["Mn", "1a", 0, 0, 0], ["Pu", "1b", 0, 0, 0.5], ["I", "6k", 0.325, 0, 0.2398]], "relaxed_in": "r²SCAN+U+rVV10 (U = 1.7 eV on Mn)", "starting_structure": "a calculated one from the Alexandria database"}, "values": {"filled_shells": {"Mn 3d": {"electrons_per_atom": 5.3, "centre_eV": -3.85, "lower_mark_eV": -4.2, "upper_mark_eV": -1.7}, "Pu 6d": {"electrons_per_atom": 2.5, "centre_eV": null, "lower_mark_eV": null, "upper_mark_eV": -1.2}, "Pu 5f": {"electrons_per_atom": 5.1, "centre_eV": -1.47, "lower_mark_eV": -2.1, "upper_mark_eV": -0.5}, "I 5p": {"electrons_per_atom": 5.2, "centre_eV": -1.59, "lower_mark_eV": -3.1, "upper_mark_eV": -0.3}}, "shares_within_0.3_eV_of_the_valence_band_top_percent": {"I 5p": 88, "Pu 5f": 6, "Mn 3d": 5, "Pu 6d": 1, "the rest": 1}, "shares_within_0.3_eV_of_the_conduction_band_bottom_percent": {"Pu 5f": 83, "I 5p": 16, "the rest": 1}, "shares_of_the_highest_filled_state_percent": {"I 5p": 100}, "shares_of_the_lowest_empty_state_percent": {"Pu 5f": 94, "I 5p": 5, "the rest": 1}}, "ground_state": {"method": "r²SCAN+U+rVV10", "program": "our DFT code", "energy_above_hull_meV_per_atom": 40, "magnetic_order": "antiferromagnetic", "kind_of_order_is_decided_in_this_method": false}, "notes_on_the_results": {"notes": ["Part of Pu 6d lies far down, among the s bands, which pull its lower mark down to −11.8 eV, and can pull its centre too, which comes out at −3.90 eV, so neither is given as a value.", "The remaining notes are on the crystal's structure and ground state.", "The crystal's relaxation moved far from the starting structure.", "The crystal's relaxation began in space group C2/m with 8 atoms in the primitive cell, and ended within 0.03 Å of the higher symmetry of space group P-31m.", "The ground state's moments on plutonium are the spins alone, without the orbital moments that spin–orbit coupling brings. The real moments on plutonium, and their order, may be quite different, or they may vanish.", "The magnetic order is undecided, since the lowest states are too close to rank with confidence.", "The electrons with a U may settle in several states, and this is the lowest that a search found in this cell.", "The ground state's band edges weren't searched for again with spin–orbit coupling, so its gap with that may be too wide."]}, "run_times": {"this_property": ["Our DFT code, r²SCAN+U+rVV10 single point with density of states (16 atoms, 48 k-points, 320-point k-mesh for the density of states, spin-polarised): 2.6 min on 16 vCPUs (AMD EPYC)."]}}